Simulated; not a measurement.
{"property": "how strain changes a hop's barrier", "host": "wurtzite AlN", "formula": "AlN", "defect": "an interstitial Ta", "symbol": "Ta_i", "method": "Plane-wave PAW DFT, in a supercell of 160 sites with one k-point away from Γ, Gaussian smearing of 0.01 eV and no symmetry, at 0 K and without vibrations, dispersion or spin–orbit coupling. The starts are the lowest form and the highest saddle of the lowest path for long-range travel that a search with elastic bands had found in r²SCAN, without strain and with an older build. r²SCAN relaxed the atoms to 0.005 eV/Å without strain, and to 0.01 at each strain of the series. The saddle, to twice those forces, came from a minimum-mode search that tested its curvature and order once but not its ends, and was mostly followed by relaxations across that mode and our own Newton steps along it. HSE06 and PBEsol each moved the atoms again, without strain. Each method has its own lattice and elastic constants, and its cutoff's middle is 570 eV in r²SCAN, 510 eV in HSE06 and 510 eV in PBEsol. Each relaxed cell was searched for lower electronic states, with an open shell's net spin held. A strained one starts from the unstrained structure and magnetic order, so another form may come lower under strain. Dipoles come from the stress less the perfect supercell's, averaged over the defect's own symmetry. Charged formation energies have Kumagai and Oba's correction, with r²SCAN's static permittivity and its slope in the strain. Their dipoles take the band edge's own slope, in place of the program's estimated offset. A barrier is a plain difference of energies.", "known_error": "This kind missed its check against measurements. The main methods missed five measured migration volumes, all small, by 93% of their mean size on average. Only one was in a host with a gap, germanium, where r²SCAN has the right sign but over twice the size. No saddle's anisotropy was checked. A migration volume can depend on the supercell's size, mostly in oxides and Ge. In r²SCAN a larger supercell changed 13 of 77 migration volumes by over 10% and 0.5 Å³, with a median of 19% among those. Ten of them were among the 32 in oxides, and two among the five in Ge.", "definitions": "Strain and stress are positive in tension. The conventional cell's a lies along x and its b in the plane of x and y, and tensors are listed as xx, yy, zz, yz, xz and xy. The elastic dipole is minus the formation energy's slope in the strain, with the atoms' chemical potentials fixed. The relaxation volume is that energy's slope in the pressure, where 1 Å³ is 6.24 meV/GPa. It's the crystal's change of volume at a fixed number of sites. An atom's listed neighbours are only its nearest, and may leave out bonds that are over about a tenth longer. A charged defect's values depend on where its electrons go, and have the Fermi level tied to the valence band's top unless they name the conduction band. Where a strain splits either edge, dipoles and slopes take its mean. The barrier is the saddle's energy over the lowest form's, which needn't lie beside it, and leaves out the defect's formation. The migration dipole is the saddle's less the mean over the lowest form's orientations, and a positive migration volume means that pressure raises the barrier. Under biaxial strain the crystal is a film on the named plane with a free face, and under uniaxial stress a bar along the named direction with free sides, both by linear elasticity. Slopes are for the printed orientation under each equivalent plane or direction. The series takes at each sign the one that lowers the energy most, as if the defect could turn, and does so for the form and the saddle separately, so it gives the easiest copy of this hop, which needn't be enough for long-range travel. The barrier's slopes hold only while a strain splits the lowest form's orientations by less than kT.", "notes": ["In its lowest form the added Ta has taken a site of Al, and the atom between the sites is the Al that it ousted.", "This charge needn't be the stable one at a given Fermi level.", "Without strain, one such path runs only within one plane, or any equivalent one, and the search found none as low that spreads further.", "All the methods share a supercell and k-point that needn't have the host's symmetry. Where an unpaired electron has nearly equal orbitals to choose from, that can pick one or turn the dipole."], "host_crystal": {"space_group": "P6_3mc", "a_b_c_Å": {"r²SCAN": [3.107, 3.107, 4.979], "HSE06": [3.105, 3.105, 4.968], "PBEsol": [3.113, 3.113, 4.982]}, "volume_per_atom_Å3": {"r²SCAN": 10.41, "HSE06": 10.37, "PBEsol": 10.45}, "bulk_modulus_GPa": {"r²SCAN": 210, "HSE06": 212, "PBEsol": 200}, "elastic_constants_in_r²SCAN_GPa": {"C11": 407, "C12": 137, "C13": 105, "C33": 383, "C44": 123, "C66": 135}, "band_gap_eV": {"r²SCAN": 4.91, "HSE06": 5.62, "PBEsol": 4.11}, "gap_under_pressure_meV_per_GPa": {"r²SCAN": 42.1, "HSE06": 43.7, "PBEsol": 41.2}}, "lowest_form": {"charge": 2, "net_spin_μB": 1, "structure_in_r²SCAN": {"point_group_within_0.04_Å": "m", "in_words": "One Ta has 3 N at 2.02 to 2.06 Å, 1 N at 2.40 Å, 1 Al at 2.43 Å, 1 N at 2.62 Å and 3 Al at 2.80 to 2.84 Å, and lies 0.55 Å from a site of Al, which in the perfect crystal has 4 neighbours at a mean 1.89 Å. One Al lies between the sites, with 3 N at 1.83 to 1.86 Å, 5 Al at 2.39 to 2.45 Å and 1 Ta at 2.43 Å. The host's other largest moves are N by 0.36 Å and N by 0.36 Å. The largest moments, in μB, are 0.68 on Ta.", "nearest_atoms_Å": ["Ta -0.70 -0.40 -0.91", "Al 0.70 0.40 0.91", "N -0.73 -0.42 1.71", "N 2.25 -0.41 1.53", "N 0.77 2.15 1.53", "N -2.44 -1.42 -0.98", "N 1.00 -1.53 -1.17", "N -0.82 1.63 -1.18", "Al 0.76 -1.54 2.31", "Al -0.95 1.43 2.31", "N -0.75 -0.43 -3.31", "Al 2.42 -0.49 -0.56", "Al 0.79 2.34 -0.56", "Al 2.47 1.43 2.26", "Al -2.40 -1.39 -2.91", "Al 0.89 -1.43 -3.02", "Al -0.79 1.49 -3.03"]}, "Bader_charges_and_volumes_in_r²SCAN": "Ta +1.36 e and 14.7 Å³; Al +2.03 e and 4.7 Å³; the perfect host's Al +2.50 e and 3.7 Å³; the perfect host's N -2.50 e and 17.1 Å³", "elastic_dipole_eV": {"r²SCAN": [18.4, 19.9, 41.2, -1.6, -2.9, -1.3], "HSE06": [18.2, 19.7, 39.9, -1.6, -2.8, -1.2], "PBEsol": [16.9, 18.2, 38.4, -1.6, -2.8, -1.1]}, "relaxation_volume_Å3": {"r²SCAN": 21.0, "HSE06": 20.3, "PBEsol": 20.4}, "relaxation_volume_with_the_Fermi_level_at_the_conduction_band_Å3": {"r²SCAN": 34.5, "HSE06": 34.3, "PBEsol": 33.6}}, "saddle": {"charge": 2, "net_spin_μB": 1, "structure_in_r²SCAN": {"point_group_within_0.04_Å": "1", "in_words": "One Ta has 2 N at 1.94 to 1.96 Å, 1 N at 2.21 Å, 1 Al at 2.41 Å and 2 Al at 2.72 to 2.79 Å, and lies 0.58 Å from a site of Al, which in the perfect crystal has 4 neighbours at a mean 1.89 Å. One Al lies between the sites, with 3 N at 1.84 to 1.96 Å, 5 Al at 2.40 to 2.62 Å and 1 Ta at 2.41 Å. The host's other largest moves are N by 0.43 Å, Al by 0.35 Å and N by 0.31 Å. The largest moments, in μB, are 0.54 on Ta.", "nearest_atoms_Å": ["Ta -0.90 0.28 0.75", "Al 0.90 -0.28 -0.75", "N 1.43 1.45 -0.41", "N -0.41 -1.59 -0.34", "N -0.44 0.39 2.64", "N -2.13 1.43 -0.26", "N 2.51 -1.28 -0.24", "Al 1.27 1.51 -2.31", "Al 2.83 0.55 0.51", "Al -0.52 -1.55 -2.29", "Al 1.10 -2.44 0.50", "Al 2.73 -1.42 -2.23", "Al -3.60 0.40 0.46", "Al -2.08 1.33 3.05"]}, "Bader_charges_and_volumes_in_r²SCAN": "Ta +1.06 e and 16.5 Å³; Al +2.41 e and 3.6 Å³", "elastic_dipole_eV": {"r²SCAN": [19.0, 20.8, 38.1, -0.2, -4.5, 5.5], "HSE06": [18.9, 20.6, 36.9, -0.2, -4.6, 5.7], "PBEsol": [17.3, 19.3, 35.8, -0.1, -4.4, 5.2]}, "relaxation_volume_Å3": {"r²SCAN": 20.4, "HSE06": 19.8, "PBEsol": 19.9}, "relaxation_volume_with_the_Fermi_level_at_the_conduction_band_Å3": {"r²SCAN": 33.9, "HSE06": 33.8, "PBEsol": 33.1}}, "hop": {"largest_moves_between_its_ends": "Al by (1.3, -0.9, -0.4) Å and Ta by (1.0, 0.8, -0.5) Å", "barrier_eV": {"r²SCAN": 1.58, "HSE06": 1.64, "PBEsol": 1.55}, "migration_dipole_eV": {"r²SCAN": [-0.2, 1.6, -3.2, -0.2, -4.5, 5.5], "HSE06": [0.0, 1.6, -3.0, -0.2, -4.6, 5.7], "PBEsol": [-0.3, 1.7, -2.6, -0.1, -4.4, 5.2]}, "migration_volume_Å3": {"r²SCAN": -0.6, "HSE06": -0.5, "PBEsol": -0.4}, "slopes_of_the_barrier": {"meV_per_%_of_biaxial_strain": {"(0 0 1)": {"r²SCAN": -32, "HSE06": -33, "PBEsol": -30}}, "meV_per_%_of_strain_under_uniaxial_stress": {"[1 0 0]": {"r²SCAN": 0, "HSE06": -1, "PBEsol": 2}, "[1 1 0]": {"r²SCAN": -78, "HSE06": -80, "PBEsol": -76}, "[0 1 0]": {"r²SCAN": 44, "HSE06": 46, "PBEsol": 42}}}, "classical_rates_with_an_assumed_prefactor_of_1e13_per_s": {"at_400_°C": {"log10_of_hops_per_s": {"r²SCAN": 1.2, "HSE06": 0.7, "PBEsol": 1.4}, "factor_at_1_GPa_of_pressure": {"r²SCAN": 1.1, "HSE06": 1.1, "PBEsol": 1.0}, "range_of_the_methods_in_decades": 0.7}, "at_1000_°C": {"log10_of_hops_per_s": {"r²SCAN": 6.8, "HSE06": 6.5, "PBEsol": 6.9}, "factor_at_1_GPa_of_pressure": {"r²SCAN": 1.0, "HSE06": 1.0, "PBEsol": 1.0}, "range_of_the_methods_in_decades": 0.4}}}, "agreement_of_the_methods": "Each of the defect's volumes and slopes has 3 methods. Of the 8 that aren't close to zero, they agree on every sign, and their range is a median 4% of the largest size.", "series_in_r²SCAN": {"hydrostatic_pressure": {"volume_change_%": [-1.5, 0.0, 1.5], "pressure_GPa": [3.24, 0.0, -3.05], "lowest_form": {"mean_distance_from_Ta_to_its_3_nearest_N_Å": [2.039, 2.045, 2.05]}, "saddle": {"mean_distance_from_Ta_to_its_2_nearest_N_Å": [1.948, 1.953, 1.958]}, "barrier_eV": [1.564, 1.579, 1.587]}, "biaxial_strain_on_(0 0 1)": {"strain_%": [-2.0, -1.0, 0.0, 1.0, 2.0], "stress_GPa": [-10.58, -5.08, 0.0, 4.68, 8.97], "volume_change_per_unit_strain": 1.45, "lowest_form": {"mean_distance_from_Ta_to_its_3_nearest_N_Å": [2.017, 2.031, 2.045, 2.058, 2.073]}, "saddle": {"mean_distance_from_Ta_to_its_2_nearest_N_Å": [1.95, 1.952, 1.953, 1.954, 1.955]}, "barrier_eV": [1.598, 1.596, 1.579, 1.539, 1.488]}, "uniaxial_stress_along_[1 0 0]_unless_another_is_named": {"strain_%": [-1.0, 0.0, 1.0], "stress_GPa": [-3.56, 0.0, 3.39], "volume_change_per_unit_strain": 0.52, "lowest_form": {"direction": ["[1 0 0]", null, "[0 1 0]"], "mean_distance_from_Ta_to_its_3_nearest_N_Å": [2.04, 2.045, 2.05]}, "saddle": {"direction": ["[0 1 0]", null, "[1 1 0]"], "mean_distance_from_Ta_to_its_2_nearest_N_Å": [1.95, 1.953, 1.952]}, "barrier_eV": [1.543, 1.579, 1.516]}}, "run_times": ["r²SCAN relaxation and search for lower states of the perfect supercell, in the DFT code (160 atoms): 79 s on 8 vCPUs (AMD EPYC).", "r²SCAN relaxation and search for lower states, in the DFT code (161 atoms): 610 s on 8 vCPUs (Intel Xeon).", "r²SCAN relaxations and searches for lower states under strain of the perfect supercell, in the DFT code, 5 runs (160 atoms): 119 to 241 s each on 8 vCPUs (AMD EPYC).", "r²SCAN relaxations and searches for lower states under strain, in the DFT code (161 atoms): 3,845 s on 8 vCPUs (Intel Xeon).", "r²SCAN saddle search and search for lower states, in the DFT code (161 atoms): 2,331 s on 8 vCPUs (Intel Xeon).", "r²SCAN saddle searches and searches for lower states under strain, in the DFT code (161 atoms): 5,528 s on 8 vCPUs (Intel Xeon).", "HSE06 relaxation and search for lower states of the perfect supercell, in the DFT code (160 atoms): 27 s on one H200.", "HSE06 relaxation and search for lower states, in the DFT code (161 atoms): 25 s on one H200.", "HSE06 saddle search and search for lower states, in the DFT code (161 atoms): 175 s on one H200.", "PBEsol relaxation and search for lower states of the perfect supercell, in the DFT code (160 atoms): 36 s on 8 vCPUs (AMD EPYC).", "PBEsol relaxation and search for lower states, in the DFT code (161 atoms): 189 s on 8 vCPUs (Intel Xeon).", "PBEsol saddle search and search for lower states, in the DFT code (161 atoms): 787 s on 8 vCPUs (Intel Xeon)."]}